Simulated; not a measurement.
{"title": "Mo dissolved in HfB₂", "series": ["Guests in HfB₂, between the sites", "Guests in HfB₂, on the Hf site", "Mo in conducting borides, oxides and phosphides, between the sites", "Mo in conducting borides, oxides and phosphides, on a metal's site"], "method": "Plane-wave PAW DFT in our DFT code, in a neutral periodic cell of the ideal crystal, of fixed size, at 0 K, with no zero-point energy or spin–orbit coupling. The learned potential PET-OMat-S 1.0 proposed starting structures, and gives none of the values. r²SCAN relaxed them with quicker settings: a 2×2×2 k-mesh, a smearing of 0.2 eV, coarser grids, larger cores for a host's late metals, and plane waves that fade out around 390 eV. r²SCAN's energies are single points at those structures, on a 5×5×5 mesh (interpolated from a coarser one) with that cutoff at 450 eV and a search for lower electronic and magnetic states, and are extrapolated from a smearing of 0.1 eV to none. PBEsol, RPBE and optB86b-vdW gave single points on the coarse mesh, with spin only where r²SCAN has moments and with those structures stretched to each one's own lattice, and take r²SCAN's correction for the mesh.", "definitions": "A solution energy is that of putting one guest atom in the crystal, and is positive where that costs energy. The guest comes from body-centred cubic Mo. A removed host atom goes to a reservoir at either of two limits. Each is where the host meets that pure element (hexagonal close-packed Hf; α-rhombohedral B) or, if that comes first, where the other element's vacancies cost nothing. Each method has its own limits, which are named as in r²SCAN. These are outer bounds, which ignore antisites, the host's other compounds and any that the guest would form. A relaxation volume is by how much the defect would swell the crystal at a fixed shape (which the bulk modulus also assumes), from the cell's pressure. The strain energy is roughly what that swelling would take off the solution energy, and hasn't been taken off. A route's highest saddle includes the making of any vacancy, and so is its activation energy in equilibrium, along its easiest direction. Routes and sites that aren't listed aren't compared, and may be lower.", "known_errors": "These solution energies haven't been checked against measurements. Interstitials' barriers in compounds haven't been checked against measurements. In compounds, activation energies were on average 51% off the measured ones, and 9 of 10 were too high. That misses our mark for the values. In tests, a final mesh 1.6 times as dense moved 9 solution energies by 0.03 eV on average (0.9% of their size, and 0.06 eV at most). Cells of twice the size moved 15 solution energies by 0.05 eV on average (1.4% of their size, and 0.19 eV at most). VASP in our DFT code's place moved 9 solution energies by 0.01 eV on average (0.3% of their size, and 0.03 eV at most).", "doubts": ["Some of these results are doubtful; see the notes after them."], "host": {"name": "HfB₂", "structure": "AlB₂ type", "space_group": "P6/mmm (191)", "r²SCAN lattice constants, Å": [3.137, 3.137, 3.479], "r²SCAN bulk modulus, GPa": 258, "supercell": "192 sites, at least 12.55 Å from their images", "formation energy, eV per atom": {"r²SCAN": -1.07, "PBEsol": -1.08, "RPBE": -0.98, "optB86b-vdW": -1.04}, "r²SCAN mean Bader charges, e": {"Hf": 1.69, "B": -0.85}, "r²SCAN chemical potentials, in eV from the pure elements'": {"Hf-rich": {"Hf": 0.0, "B": -1.6}, "B-rich": {"Hf": -3.21, "B": 0.0}}}, "sites": {"on the Hf site": {"solution energy, eV": {"against pure Hf": {"r²SCAN": 2.56, "PBEsol": 2.4, "RPBE": 2.3, "optB86b-vdW": 2.4}, "Hf-rich": {"r²SCAN": 2.56, "PBEsol": 2.4, "RPBE": 2.3, "optB86b-vdW": 2.4}, "B-rich": {"r²SCAN": -0.65, "PBEsol": -0.84, "RPBE": -0.64, "optB86b-vdW": -0.72}}, "agreement": "r²SCAN, PBEsol, RPBE and optB86b-vdW put its value against pure Hf from 2.30 to 2.56 eV, a spread of 10% of r²SCAN's value.", "in r²SCAN": {"guest's nearest atoms' distances, Å": {"B": [2.5, 2.5, 2.5, 2.5, 2.5, 2.5, 2.5, 2.5, 2.5, 2.5, 2.5, 2.5], "Hf": [3.13, 3.13, 3.13, 3.13, 3.13, 3.13]}, "guest's Bader charge, e": 0.9, "guest's Bader volume, Å³": 13.3, "guest's moment, μB": 0.0, "relaxation volume, Å³": -3.9, "those distances in the perfect crystal, Å": {"B": [2.51, 2.51, 2.51, 2.51, 2.51, 2.51, 2.51, 2.51, 2.51, 2.51, 2.51, 2.51], "Hf": [3.14, 3.14, 3.14, 3.14, 3.14, 3.14]}, "guest's distance from the site, Å": 0.0, "largest move of a host atom, Å": 0.01, "strain energy of the fixed cell, eV": 0.01, "atoms around the guest (x y z from it, Å)": "B 0.00 1.80 -1.73; B 1.56 -0.90 -1.73; B -1.56 0.90 -1.73; B 0.00 -1.80 -1.73; B -1.56 0.90 1.74; B 0.00 1.80 1.74; B 0.00 -1.80 1.74; B 1.56 0.90 -1.73; B 1.56 -0.90 1.74; B -1.56 -0.90 -1.74; B -1.56 -0.90 1.74; B 1.56 0.90 1.74; Hf 1.56 2.71 0.00; Hf -3.13 0.00 0.00; Hf -1.56 -2.71 0.00; Hf 3.13 0.00 0.00; Hf -1.56 2.71 0.00; Hf 1.56 -2.71 0.00; Hf 0.00 0.00 -3.48; Hf 0.00 0.00 3.48"}}, "added, as an interstitial": {"solution energy, eV": {"r²SCAN": 13.19, "PBEsol": 13.17, "RPBE": 12.44, "optB86b-vdW": 12.83}, "agreement": "r²SCAN, PBEsol, RPBE and optB86b-vdW put it from 12.44 to 13.19 eV, a spread of 6% of r²SCAN's value.", "in r²SCAN": {"form": "The guest is on a site of B, 0.48 Å from its centre. Empty or shared site: B (2.8 Å from the guest). An atom of B (2.2 Å from the guest) lies off the sites, 1.51 Å from an atom of B. An atom of B (3.2 Å from the guest) lies off the sites, 1.51 Å from an atom of B.", "guest's nearest atoms' distances, Å": {"B": [1.96, 2.2, 2.2, 2.2], "Hf": [2.47, 2.55]}, "guest's moment, μB": 0.0, "relaxation volume, Å³": 30.8, "atoms around the guest (x y z from it, Å)": "B -0.08 1.86 0.61; B -1.67 -1.42 0.14; B 1.68 -1.41 0.16; B -1.55 1.55 -0.21; Hf 1.72 0.40 -1.73; Hf -1.72 0.27 -1.86; Hf 1.61 0.50 2.03; Hf -1.63 0.50 2.03; B 1.58 2.27 0.22; Hf 0.01 -2.31 -1.59; Hf 0.00 -2.23 1.90; B -1.38 2.83 0.57; B 3.18 -0.46 0.18; B -3.23 -0.52 0.16; B 0.01 -0.49 -3.37; B 3.14 1.36 0.19; B -3.22 1.24 0.13; Hf -0.02 3.11 -1.51", "strain energy of the fixed cell, eV": 0.4}}}, "compared": {"Hf-rich": {"lowest of these sites": {"r²SCAN": "Hf site", "PBEsol": "Hf site", "RPBE": "Hf site", "optB86b-vdW": "Hf site"}, "each route's highest saddle over the guest on its lowest site, eV": {"as an interstitial": {"r²SCAN": 12.69, "PBEsol": 12.61, "RPBE": 12.32, "optB86b-vdW": 12.38}, "by Hf vacancies": {"r²SCAN": 10.66, "PBEsol": 11.44, "RPBE": 10.17, "optB86b-vdW": 10.81}}, "lowest of these routes": {"r²SCAN": "by Hf vacancies", "PBEsol": "by Hf vacancies", "RPBE": "by Hf vacancies", "optB86b-vdW": "by Hf vacancies"}}, "B-rich": {"lowest of these sites": {"r²SCAN": "Hf site", "PBEsol": "Hf site", "RPBE": "Hf site", "optB86b-vdW": "Hf site"}, "each route's highest saddle over the guest on its lowest site, eV": {"as an interstitial": {"r²SCAN": 15.9, "PBEsol": 15.84, "RPBE": 15.26, "optB86b-vdW": 15.5}, "by Hf vacancies": {"r²SCAN": 7.45, "PBEsol": 8.2, "RPBE": 7.23, "optB86b-vdW": 7.69}}, "lowest of these routes": {"r²SCAN": "by Hf vacancies", "PBEsol": "by Hf vacancies", "RPBE": "by Hf vacancies", "optB86b-vdW": "by Hf vacancies"}}}, "notes_on_the_results": {"doubts": ["The route as an interstitial has doubts, which its own record lists.", "The route by Hf vacancies has doubts, which its own record lists."]}, "run_times": ["r²SCAN relaxation of the perfect supercell, in our DFT code (192 atoms): 156 s on 16 vCPUs (AMD EPYC).", "r²SCAN single points at the full cutoff, on the fine mesh with a search for lower electronic states, and on the coarse mesh, in our DFT code, 7 runs (192 to 193 atoms): 871 to 4,075 s each on 32 vCPUs (AMD EPYC, Intel Xeon).", "single points in PBEsol, RPBE, optB86b-vdW, in our DFT code, 3 runs (192 to 193 atoms): 279 to 2,415 s each on 8 vCPUs (AMD EPYC, AMD EPYC 9755).", "relaxations of a reference crystal or molecule in each functional, in our DFT code, 8 runs (1 to 36 atoms): 5 to 37 s each on 8 vCPUs (AMD EPYC).", "a search for single sites' forms with the learned potential PET-OMat-S 1.0, which only proposes structures (192 atoms): 79 s on 4 vCPUs (Intel Xeon).", "r²SCAN relaxations of one site, in our DFT code (192 atoms): 539 s on 8 vCPUs (AMD EPYC).", "a search for forms and paths with the learned potential PET-OMat-S 1.0, which only proposes structures (193 atoms): 2,040 s on 8 vCPUs (Intel Xeon).", "a stretch of the search for the lowest path, which is many r²SCAN relaxations and elastic bands, in our DFT code, 8 runs (193 atoms): 1,640 to 9,637 s each on 16 vCPUs (AMD EPYC, Intel Xeon).", "single points in HSE06, in our DFT code (193 atoms): 102 s on one H100."]}